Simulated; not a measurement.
{"reaction": "Ti(NMe2)2(OH)2 → Ti(NMe2)2(OH) + OH", "what": "Loss of OH from bis(dimethylamido)dihydroxotitanium as a radical, in the gas", "ligands": {"NMe2": "dimethylamido", "OH": "hydroxo"}, "about": "Each species is calculated as one uncharged molecule in vacuum, in its lowest form found, whatever its form in a real solid, liquid or vapour. Molecules are chosen to fill series, and some have never been made.", "series": ["Loss of OH from M(NMe2)2(OH)2 as a radical, in the gas", "Loss of X from Ti(NMe2)2X2 as a radical, in the gas", "Loss of OH from Ti(OH)2Z2 as a radical, in the gas", "Loss of OH from Ti(OH)ₙ(NMe2)₄₋ₙ as a radical, in the gas"], "method": {"program": "The DFT code, in Gaussian basis sets, with all electrons and scalar relativity (X2C).", "structures": "Shapes, conformers and spins were searched with the learned potential OrbMol-v2. The lowest few of each spin were then relaxed in PBE0-D3(BJ), which also gave the harmonic vibrations. That used x2c-TZVPPall on C and H, and the energies' basis on other atoms.", "energies": "Single points on those structures, each with a search for lower electronic states, in x2c-TZVPPall (quadruple zeta from K on) with added diffuse functions, and with no counterpoise correction. Open shells are unrestricted, and so is a singlet where that lowers it. Each species has the spin that is lowest in ωB97M-V, which is the main method. ωB97M(2) is a double hybrid. Its second-order term can fail badly for a partly filled d shell, above all in the first row.", "CCSD(T)": "On restricted Hartree–Fock orbitals, in x2c-TZVPPall, plus MP2's change on going to x2c-QZVPPall with added diffuse functions. Hf to Hg instead have cc-pwCVTZ-PP and cc-pwCVQZ-PP, with core potentials. The valence is correlated, with any shells just under it, and the rest is frozen. It isn't extrapolated to a complete basis.", "thermal_terms": "An ideal gas at 1 bar, of rigid rotors with PBE0-D3(BJ)'s unscaled harmonic vibrations. The entropy of modes under about 100 cm⁻¹ is damped by Grimme's formula. Only one conformer counts, so entropies and free energies of floppy molecules are rough. All the methods share these terms, and the spin–orbit shift.", "charges_and_bond_orders": "Intrinsic charges and spin populations come from the DFT code's own form of intrinsic atomic orbitals, and bond orders are Wiberg–Mayer indices in similar orbitals.", "spin_orbit_coupling": "Only degenerate radicals' first-order lowering is counted, from their PBE0 orbitals, or for a free atom from the DFT code's built-in PBE atom."}, "check_against_measurements": "This reaction counts as unchecked, as the check had too few cases like it. On 30 measured transition metals' bond enthalpies (nearly all to F, Cl or methyl, and none of them to Zr or Hf), ωB97M-V is off by a mean of 18 kJ/mol (4.8%), and passes the marks that were set beforehand.", "check_of_the_search": "Of 139 random reactions that were searched again, with 2.5 times the effort and other random starts, 0 of 263 species and 2 of 32 saddles came out over 4 kJ/mol lower. The largest fall in a barrier was 41 kJ/mol (13%). The reaction enthalpies moved by a mean of 0.1 kJ/mol (0.04%). That leaves out 1 whose repeat hadn't ended.", "products_less_reactants": {"enthalpy_at_298_K_kJ_per_mol": {"ωB97M-V": 455.4, "PBE0-D3(BJ)": 453.5, "r²SCAN-D4": 475.9, "ωB97M(2)": 473.2, "CCSD(T)": 476.7}, "agreement": "The 5 values agree on its sign. They span 23 kJ/mol, or 5% of ωB97M-V's.", "its_parts_kJ_per_mol": {"ωB97M-V electronic energy": 465.3, "spin–orbit shift": -0.8, "PBE0-D3(BJ) zero-point energy": -13.7, "heating to 298 K": 4.6}, "PBE0-D3(BJ)_entropy_at_298_K_J_per_mol_K": 160, "ωB97M-V_Gibbs_energy_at_1_bar_kJ_per_mol": {"298 K": 408, "500 K": 375, "700 K": 344}, "D3(BJ)_dispersion's_part_of_PBE0's_value_kJ_per_mol": 8.0}, "the_broken_bond_in_PBE0-D3(BJ)": {"ligand": "OH", "distances_Å": {"Ti–O": 1.829}, "bond_order": 0.91, "relaxed_force_constant_N_per_m": 309, "ligand's_intrinsic_charge_e": -0.45, "ligand's_Bader_charge_e": -0.63, "electronic_energy_to_part_the_unrelaxed_fragments_kJ_per_mol": 502, "their_relaxation_afterwards_kJ_per_mol": {"the rest": -38, "the ligand": -1}}, "ceilings_on_the_rate": {"method": "A rough ceiling, as no path was searched: the equilibrium constant, times the rate at which the two products would rejoin if every collision of hard spheres 5 Å across did so, and at most kT/h. A barrier to rejoining, a change of spin or the need to line up makes the real rate lower, perhaps by powers of ten. It's the forward rate alone, in the high-pressure limit, so a small molecule at a reactor's pressure can be far slower, and a surface far faster. The rates aren't checked against measurements, and an error of 10 kJ/mol changes one 8-fold at 300 °C. The methods share their entropies, whose error can be tenfold too, and isn't in the spread.", "200 °C": {"log10_of_the_rate_per_s": {"ωB97M-V": -31.9, "PBE0-D3(BJ)": -31.7, "r²SCAN-D4": -34.2, "ωB97M(2)": -33.9, "CCSD(T)": -34.3}, "spread_across_methods_in_powers_of_ten": 2.6, "in_ωB97M-V": {"set_by": "the products' parting", "ΔH_kJ_per_mol": 455, "log10_of_the_prefactor_of_exp(−ΔH/RT)_per_s": 18.3}}, "300 °C": {"log10_of_the_rate_per_s": {"ωB97M-V": -23.2, "PBE0-D3(BJ)": -23.0, "r²SCAN-D4": -25.1, "ωB97M(2)": -24.8, "CCSD(T)": -25.1}, "spread_across_methods_in_powers_of_ten": 2.1, "in_ωB97M-V": {"set_by": "the products' parting", "ΔH_kJ_per_mol": 454, "log10_of_the_prefactor_of_exp(−ΔH/RT)_per_s": 18.2}}, "400 °C": {"log10_of_the_rate_per_s": {"ωB97M-V": -17.1, "PBE0-D3(BJ)": -16.9, "r²SCAN-D4": -18.7, "ωB97M(2)": -18.5, "CCSD(T)": -18.7}, "spread_across_methods_in_powers_of_ten": 1.8, "in_ωB97M-V": {"set_by": "the products' parting", "ΔH_kJ_per_mol": 453, "log10_of_the_prefactor_of_exp(−ΔH/RT)_per_s": 18.1}}}, "species": [{"species": "Ti(NMe2)2(OH)2", "name": "bis(dimethylamido)dihydroxotitanium", "formula": "C4H14N2O2Ti", "spin": "singlet", "starts_relaxed": {"by the learned potential": 32, "by DFT, until clearly higher": 3}, "in_PBE0-D3(BJ)": {"bonds_to_the_centre": [{"ligand": "NMe2", "count": 2, "distances_Å": {"Ti–N": 1.879}, "bond_order": 1.03, "relaxed_force_constant_N_per_m": 333, "ligand's_intrinsic_charge_e": -0.27}, {"ligand": "OH", "count": 1, "distances_Å": {"Ti–O": 1.829}, "bond_order": 0.91, "relaxed_force_constant_N_per_m": 309, "ligand's_intrinsic_charge_e": -0.45}, {"ligand": "OH", "count": 1, "distances_Å": {"Ti–O": 1.818}, "bond_order": 0.95, "relaxed_force_constant_N_per_m": 327, "ligand's_intrinsic_charge_e": -0.43}], "angles_degrees": {"N–Ti–N": [106], "N–Ti–O": [107, 109, 110, 111], "O–Ti–O": [113]}, "centre's_charge_e": {"intrinsic": 1.44, "Bader": 2.22}, "dipole_moment_D": 1.01, "highest_filled_level_eV": -6.14, "orbital_gap_eV": 5.53, "zero_point_energy_kJ_per_mol": 496.6, "entropy_at_298_K_J_per_mol_K": 500, "strongest_harmonic_infrared_bands_[cm⁻¹,km/mol]": [[712, 198], [745, 173], [996, 232], [2974, 312], [3954, 279]], "atoms_Å": "Ti 0.000 0.000 0.000; C -2.436 -0.217 1.553; N -1.793 0.383 0.411; C -2.659 1.253 -0.340; H -2.769 0.546 2.270; H -3.319 -0.799 1.255; H -1.752 -0.890 2.073; H -2.142 1.646 -1.217; H -2.997 2.104 0.268; H -3.556 0.722 -0.686; C 0.623 2.282 1.878; N 1.025 1.157 1.080; C 2.439 0.885 1.167; H 0.867 2.129 2.939; H 1.130 3.204 1.560; H -0.452 2.441 1.797; H 2.748 0.683 2.202; H 3.038 1.731 0.800; H 2.706 0.006 0.574; O 0.431 -1.715 0.467; H 0.547 -2.476 -0.100; O 0.289 0.352 -1.760; H 0.891 0.953 -2.193"}}, {"species": "Ti(NMe2)2(OH)", "name": "bis(dimethylamido)(hydroxo)titanium", "formula": "C4H13N2OTi", "spin": "doublet", "⟨S²⟩_in_ωB97M-V": 0.753, "starts_relaxed": {"by the learned potential": 32, "by DFT, until clearly higher": 1}, "in_PBE0-D3(BJ)": {"bonds_to_the_centre": [{"ligand": "NMe2", "count": 2, "distances_Å": {"Ti–N": 1.901}, "bond_order": 0.99, "relaxed_force_constant_N_per_m": 304, "ligand's_intrinsic_charge_e": -0.34}, {"ligand": "OH", "count": 1, "distances_Å": {"Ti–O": 1.818}, "bond_order": 0.94, "relaxed_force_constant_N_per_m": 304, "ligand's_intrinsic_charge_e": -0.46}], "angles_degrees": {"N–Ti–N": [122], "N–Ti–O": [115, 123]}, "centre's_charge_e": {"intrinsic": 1.18, "Bader": 1.79}, "centre's_intrinsic_spin_population": 1.1, "dipole_moment_D": 0.88, "highest_filled_level_eV": -4.85, "orbital_gap_eV": 4.11, "zero_point_energy_kJ_per_mol": 460.4, "entropy_at_298_K_J_per_mol_K": 477, "strongest_harmonic_infrared_bands_[cm⁻¹,km/mol]": [[731, 190], [992, 249], [2972, 378], [3010, 176], [3999, 167]], "atoms_Å": "Ti 0.000 0.000 0.000; C 2.203 -1.862 0.519; N 0.784 -1.618 0.619; C 0.082 -2.725 1.212; H 2.654 -2.027 1.508; H 2.710 -1.012 0.057; H 2.415 -2.751 -0.091; H -0.994 -2.543 1.238; H 0.240 -3.650 0.639; H 0.416 -2.917 2.242; C -2.466 1.454 -0.468; N -1.840 0.410 0.307; C -2.746 -0.166 1.265; H -1.763 1.887 -1.185; H -2.832 2.271 0.171; H -3.325 1.074 -1.040; H -3.604 -0.649 0.776; H -3.146 0.598 1.947; H -2.246 -0.917 1.880; O 1.126 1.124 -0.881; H 1.233 1.941 -1.358"}}, {"species": "OH", "name": "hydroxyl radical", "formula": "HO", "smiles": "[OH]", "spin": "doublet", "⟨S²⟩_in_ωB97M-V": 0.753}], "run_times": ["search over shapes, conformers and spins, with the learned potential OrbMol-v2, 3 runs (2 to 23 atoms): 14 to 271 s each on 4 vCPUs (AMD EPYC, Intel Xeon).", "PBE0-D3(BJ) relaxations and vibrations, in the DFT code, 2 runs (21 to 23 atoms): 269 to 443 s each on 8 vCPUs (AMD EPYC).", "single points in four functionals, with PBE0's charges and bond orders, in the DFT code, 2 runs (21 to 23 atoms): 127 to 206 s each on 8 vCPUs (AMD EPYC).", "PBE0-D3(BJ) relaxations and vibrations, in the DFT code (2 atoms): 5 s on 4 vCPUs (AMD EPYC).", "single points in four functionals, with PBE0's charges and bond orders, in the DFT code (2 atoms): 8 s on 4 vCPUs (AMD EPYC).", "CCSD(T) in a triple-zeta basis, and MP2 in a quadruple-zeta one, in the DFT code, 2 runs (21 to 23 atoms): 21 to 71 s each on one H200.", "CCSD(T) in a triple-zeta basis, and MP2 in a quadruple-zeta one, in the DFT code (2 atoms): 3 s on 4 vCPUs (AMD EPYC).", "PBE0-D3(BJ) single points of the two unrelaxed fragments, in the DFT code (21 atoms): 11 s on 8 vCPUs (AMD EPYC)."]}